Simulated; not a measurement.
{"fragment": "Rh(CH2CHCH2)3", "formula": "RhC9H15", "covered_by": "CO*, 12 in the cell, or 7.6 a nm²", "face": "Rh(111)", "about": "Part of a network of reactions for the thermal atomic layer deposition of Rh on itself. The slab was cut from the crystal at rev-vdW-DF2's lattice (a = 3.811 Å), and is 6.6 Å thick, with its lowest 50% of atoms held. In rev-vdW-DF2's tests of this slab with Cl, CO and an adatom, a finer k-mesh than the energies' moved an energy of adsorption by up to 0.01 eV (0.6%), a wider cell (where the site was the same) by 0.04 eV (2.1%), and more held layers by 0.06 eV (3.0%), where the percentages are of those energies' mean size. The clean slab has no moment in rev-vdW-DF2, but r²SCAN+rVV10 has a magnetic state that is 3 meV an atom lower, which isn't used.", "method": "Plane-wave PAW DFT in our DFT code. rev-vdW-DF2 made the structures and vibrations, from starts that learned potentials proposed, and r²SCAN+rVV10, optB88-vdW and RPBE are single points on those structures. optB88-vdW is close kin to rev-vdW-DF2, so their agreement shows little. RPBE has no dispersion, so it binds large fragments too weakly, to the slab and to each other. A star marks what is adsorbed. Energies are electronic, with no zero-point energy unless they say so. PET-MAD ran with D3 dispersion. The slab is Rh100, with its lowest 50 atoms held, in a cell of 1.57 nm² by 27.5 Å, with a dipole correction. Its k-mesh is 2×2 shifted for structures and 3×3 for energies, which are extrapolated from a Gaussian smearing of 0.2 eV. Each energy had a search for lower electronic states. rev-vdW-DF2's also tested for a magnet, and the other methods have spin only where it found one. In a bond or a structure the slab's atoms are marked (s) and the layer's (l), and z is from the slab's highest atom under the layer alone. Atoms count as bonded within 1.22 times the sum of their covalent radii plus 0.1 Å, and hollows of different stacking aren't told apart. Wavenumbers are with the slab held still, so by the reduced mass the stretch of a bond to one of its atoms is too low, by up to about half where that atom is much the lighter. The layer is held still too, so the stretch of a heavy atom's bond to one of its light atoms can be several times too low. The layer's copies are spectators, and whatever the equation names is added to them. Every structure has that same count, which stay whole on the slab but are arranged anew, and its energy is taken against the layer alone, as its own search arranged it, which needn't be the lowest way. What is added can squeeze the spectators into the rest of a small cell, which can cost more than on a wide face at this coverage. Only a metal atom that is added, bare or in a complex, may bond to spectators, and not if one of its ligands is their like. Any other bond to one counts as another species, and so as another step. Whether such a layer would form, or last at a process's temperature, isn't tested here.", "the_layer_alone_in_rev-vdW-DF2": {"copies_by_their_bonds": {"C to 3 Rh": 9, "C to 1 Rh": 3}}, "known_errors": ["Against 9 binding energies of H, O and small molecules on Ru, Rh and Ir, derived from measurements, the mean absolute error was 0.33 eV (29% of the mean size) in rev-vdW-DF2, 0.49 (43%) in r²SCAN+rVV10, 0.33 (29%) in optB88-vdW and 0.29 (25%) in RPBE. In rev-vdW-DF2, all of them were too strong. RPBE's error is mostly that of NH₃ and two alkanes, which it binds too weakly or not at all. In rev-vdW-DF2, 7 differences between them of over 0.2 eV (0.61 on average) were 25% off, and 100% had the right sign. So rev-vdW-DF2 missed our pass mark (0.2 eV and 25%, with differences under 50% off and 85% right in sign). Trends between faces are barely tested. No measured case had a halogen, a precursor or a large ligand, or was on Mo or a compound.", "In all 26 whole reactions that were checked against tabulated enthalpies (of metal halides, carbonyls and RuO₄), all four methods put the way from the gaseous precursor to the film too far uphill, by a mean 1.6 to 1.9 eV a molecule (47% to 57% of the mean size). Their spread doesn't show this error, and how it's shared among the steps is unknown.", "That check is of clean faces. Among spectators only two values were checked, water's binding among O on Ru and CO's barrier to burning among O on Rh (with 0.44 of a layer, against the measured 0.5), and the mean absolute error was 0.18 eV (20% of the mean size) in rev-vdW-DF2, 0.33 (37%) in r²SCAN+rVV10, 0.18 (21%) in optB88-vdW and 0.27 (30%) in RPBE. These are too few for a pass.", "A lower arrangement may exist. A fragment that is no step's reactant has seldom had such a start.", "Of 161 random states and tops on covered faces, a search twice as long from another seed found one lower by over 0.1 eV for 29 (18%), by 1.12 eV at most, and only a higher one for 25. It found one for 1 of the 2 that had none.", "In 14 random cases with no spin in the narrower cells, VASP's r²SCAN+rVV10 gave the saddles' heights over their two ends within 0.008 eV of this program's on average (1.0% of their mean size), and 0.04 eV at worst."], "search": "The learned potential PET-MAD relaxed 56 starts, and then 32 changes to the lowest. The starts brought the free molecule down onto the layer or into a hole in it, or took its poses from the clean face, so a lower form may lie behind a barrier. One more had DFT's state on the clean face, held while the spectators settled. Another learned potential relaxed the lowest again. DFT relaxed 6 of the proposed structures.", "reaction": "Rh(CH2CHCH2)3(g) → Rh(CH2CHCH2)3*", "its_energy_eV": {"covered": {"rev-vdW-DF2": -1.99, "r²SCAN+rVV10": -2.48, "optB88-vdW": -2.17, "RPBE": 0.11, "range": "2.59 eV, 153% of their mean size (0.49 eV without RPBE)", "signs": "differ, but only by RPBE's"}, "clean": {"rev-vdW-DF2": -2.86, "r²SCAN+rVV10": -3.39, "optB88-vdW": -2.84, "RPBE": -0.22}}, "rise_from_the_clean_face_eV": {"rev-vdW-DF2": 0.88, "r²SCAN+rVV10": 0.9, "optB88-vdW": 0.67, "RPBE": 0.34, "range": "0.56 eV, 80% of their mean size (0.23 eV without RPBE)", "signs": "agree"}, "in_rev-vdW-DF2": {"bonded": "C to 1 Rh (×2)", "bonded_on_the_clean_face": "Rh to 3 Rh; C to 1 Rh (×3); C to 2 Rh; H to 1 Rh", "bonds_to_the_slab_Å": {"C2–Rh(s)": [2.28], "C7–Rh(s)": [2.17]}, "own_bonds_Å": {"Rh1–C2": 2.48, "Rh1–C5": 2.4, "C2–C5": 1.42, "C5–C7": 1.44, "Rh1–C10": 2.11, "Rh1–C13": 2.15, "C10–C13": 1.43, "Rh1–C15": 2.22, "C13–C15": 1.4, "Rh1–C18": 2.12, "Rh1–C21": 2.16, "C18–C21": 1.43, "Rh1–C23": 2.23, "C21–C23": 1.4}, "bader_charge_e": 0.76, "bader_charges_e": {"Rh1": 0.53, "C2": -0.19, "C5": -0.13, "C7": -0.12, "C10": -0.06, "C13": -0.04, "C15": -0.07, "C18": -0.09, "C21": -0.04, "C23": -0.13}, "work_function_eV": {"the_layer_alone": 6.87, "with_it": 4.82}, "wavenumbers_cm-1": "38 48 68 80 97 113 128 144 149 193 208 229 243 301 322 330 381 387 393 419 431 453 507 551 722 740 764 764 782 792 894 908 909 914 935 943 950 954 972 979 983 985 997 1019 1024 1171 1177 1184 1197 1222 1232 1366 1378 1382 1430 1453 1454 1460 1485 1492 3009 3012 3022 3023 3053 3061 3073 3081 3093 3098 3101 3115 3145 3146 3182", "to_the_nearest_spectators_Å": ["H4–O(l) 2.12", "H3–O(l) 2.14", "H6–O(l) 2.23"], "structure_Å": "Rh1 0.00 0.00 4.56; C2 0.86 0.41 2.26; H3 0.81 1.48 2.43; H4 1.80 -0.09 2.48; C5 -0.35 -0.35 2.21; H6 -0.26 -1.44 2.22; C7 -1.68 0.19 2.11; H8 -2.48 -0.50 2.42; H9 -1.82 1.23 2.41; C10 1.83 -0.81 5.23; H11 1.84 -0.74 6.32; H12 2.70 -0.40 4.72; C13 1.08 -1.85 4.60; H14 1.38 -2.25 3.62; C15 -0.18 -2.13 5.14; H16 -0.89 -2.73 4.57; H17 -0.35 -2.07 6.22; C18 -0.58 0.51 6.53; H19 -1.66 0.33 6.55; H20 -0.03 0.07 7.36; C21 -0.08 1.69 5.90; H22 0.90 2.10 6.16; C23 -0.74 2.10 4.73; H24 -1.81 1.90 4.63; H25 -0.33 2.88 4.10; Rh(s) 0.92 0.29 -0.01; Rh(s) -1.73 0.30 -0.06; O(l) 3.50 -1.36 2.52; O(l) 0.94 3.62 2.44; O(l) -0.52 -3.64 2.47"}, "notes": ["Rh(CH2CHCH2)3* is bound differently on the clean face (Rh to 3 Rh; C to 1 Rh (×3); C to 2 Rh; H to 1 Rh), so the two faces' values are of unlike states."], "doubts": ["Some of these results are doubtful; see the notes after them."], "notes_on_the_results": {"doubts": ["On PET-MAD 8 of 64 starts of Rh(CH2CHCH2)3* on the clean face broke up, so it may split as it lands. Its state is only the lowest that stayed whole."]}, "run_times": ["a search for a fragment's layers with the learned potential PET-MAD (162 atoms): 3,281 s on 16 vCPUs (AMD EPYC).", "anneals by molecular dynamics, and relaxations with a learned potential, and not DFT (124 atoms): 139 s on one shared H100.", "relaxations with a learned potential, and not DFT, 2 runs (124 to 149 atoms): 2 to 5 s each on one shared H100.", "rev-vdW-DF2 relaxation of a slab in our DFT code, 10 runs (124 to 149 atoms): 182 to 7,357 s each on 16 vCPUs (AMD EPYC, AMD EPYC 9755, Intel Xeon).", "rev-vdW-DF2 single point on a slab in our DFT code, with a search for lower electronic states, 4 runs (124 to 149 atoms): 228 to 2,929 s each on 16 vCPUs (Intel Xeon).", "a search for a fragment's poses with the learned potential PET-MAD (125 atoms): 641 s on 16 vCPUs (AMD EPYC).", "a search for a fragment's poses among spectators with the learned potential PET-MAD (149 atoms): 872 s on 16 vCPUs (Intel Xeon).", "a search for spectators' places around a held fragment with the learned potential PET-MAD (149 atoms): 162 s on 16 vCPUs (AMD EPYC).", "r²SCAN+rVV10 single point on a slab in our DFT code, with a search for lower electronic states, 2 runs (124 to 149 atoms): 704 to 824 s each on 16 vCPUs (Intel Xeon).", "optB88-vdW single point on a slab in our DFT code, with a search for lower electronic states, 2 runs (124 to 149 atoms): 166 to 193 s each on 16 vCPUs (AMD EPYC).", "RPBE single point on a slab in our DFT code, with a search for lower electronic states, 2 runs (124 to 149 atoms): 138 to 213 s each on 16 vCPUs (Intel Xeon).", "rev-vdW-DF2 force constants of an adsorbate by finite differences in our DFT code, 5 runs (149 atoms): 1,361 to 3,402 s each on 16 vCPUs (AMD EPYC, Intel Xeon)."]}